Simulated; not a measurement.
{"formula": "Tl3GdP2S8", "space_group": "P2_1", "property": "relaxed structure and formation energy", "method": {"name": "r²SCAN+rVV10", "program": "our DFT code"}, "notes": ["The values with spin–orbit coupling rest on a further run, with no atom moved and the spins started along c. All the others leave it out. In our tests on six compounds, our DFT code and VASP differed by 0.01 eV per atom on average in the coupling's effect on the formation energy.", "The hull is built from a list of measured and predicted phases of these elements, in the same method. Most of those were relaxed by a learned potential and then loosely by DFT, which in a few left the potential's cell as it was.", "Without spin–orbit coupling, which lowers free atoms of Tl, Pb, Bi and Po, the cohesive energy is too high.", "A label such as Tl1 counts that element's sites, in the structure's order.", "Our list of phases has no other structure of this formula, so none was compared.", "The gap in r²SCAN+rVV10 is typically 20 to 30% too narrow, by our tests.", "r²SCAN+rVV10 can choose the wrong magnetic order, or give one to a crystal that really has none."], "caution": "Some of these results are doubtful; see the notes after them.", "values": {"formation_energy_eV_per_atom": -0.838, "energy_above_hull_meV_per_atom": 0, "cohesive_energy_eV_per_atom": 3.91, "band_gap_eV": 2.1, "gap_is_direct": false, "least_direct_gap_eV": 2.2, "density_g_per_cm3": 5.16, "volume_Å3_per_atom": 25.01, "magnetic_order": "ferromagnetic", "kind_of_order_is_decided_in_this_method": false, "net_moment_μB_per_formula_unit": 7.0, "formation_energy_with_spin_orbit_eV_per_atom": -0.803, "band_gap_with_spin_orbit_eV": 2.04, "dimensions_of_bonding": 3, "is_polar": true, "nearest_neighbours_Å": {"P–S": 2.02, "Gd–S": 2.79, "Tl–S": 3.04}, "neighbours": {"Tl1": "9 S at 3.04 to 3.63 Å", "Tl2 and Tl3": "8 S at 3.18 to 3.50 Å [1 more S at 3.94 to 4.05 Å]", "Gd": "7 S at 2.79 to 3.03 Å and 1 P at 3.22 Å [1 more P at 3.45 Å]", "P1": "4 S (1 at 2.02, 1 at 2.03 and 2 at 2.06 Å) and 1 Gd at 3.22 Å", "P2": "4 S (3 at 2.04 and 1 at 2.06 Å)", "S1": "1 P at 2.03 Å and 5 Tl at 3.14 to 3.45 Å", "S2, S3, S4, S6 and S8": "1 P at 2.04 to 2.06 Å, 1 Gd at 2.79 to 2.85 Å and 3 Tl at 3.22 to 3.63 Å", "S5": "1 P at 2.02 Å and 4 Tl at 3.04 to 3.42 Å", "S7": "1 P at 2.06 Å, 2 Gd at 2.84 and 3.03 Å and 1 Tl at 3.33 Å"}, "shortest_distances_of_other_pairs_Å": {"Tl–P": 3.43}, "lowest_mixture_of_other_formulas": [{"formula": "Tl3PS4", "space_group": "Pnma", "share_of_atoms": 0.394, "formation_energy_eV_per_atom": -0.512, "structure_is_from": "the Materials Project"}, {"formula": "TlGdP2S7", "space_group": "P2_1/c", "share_of_atoms": 0.298, "formation_energy_eV_per_atom": -0.883, "structure_is_by_analogy": true}, {"formula": "Tl2GdP2S7", "space_group": "C2/m", "share_of_atoms": 0.236, "formation_energy_eV_per_atom": -0.882, "structure_is_by_analogy": true}, {"formula": "Gd10S19", "space_group": "P4_2/n", "share_of_atoms": 0.071, "formation_energy_eV_per_atom": -2.096, "structure_is_from": "the Materials Project"}], "energy_above_that_mixture_meV_per_atom": -15}, "structure": {"cell": {"a": 9.118, "b": 6.582, "c": 11.669, "beta": 90.98}, "sites": [["Tl", "2a", 0.0929, -0.0048, 0.143], ["Tl", "2a", 0.1368, 0.4877, 0.3671], ["Tl", "2a", 0.3532, 0.5, 0.9158], ["Gd", "2a", 0.3906, 0.0097, 0.6398], ["P", "2a", 0.1429, 0.9918, 0.8335], ["P", "2a", 0.3991, 0.9765, 0.3445], ["S", "2a", 0.0614, 0.4858, 0.0997], ["S", "2a", 0.1641, 0.2433, 0.7297], ["S", "2a", 0.1709, 0.7496, 0.7236], ["S", "2a", 0.2146, 0.9833, 0.4408], ["S", "2a", 0.311, 0.992, 0.9489], ["S", "2a", 0.3966, 0.7342, 0.2353], ["S", "2a", 0.422, 0.4367, 0.5473], ["S", "2a", 0.4135, 0.2344, 0.2481]], "relaxed_in": "r²SCAN+rVV10", "before_relaxation": {"source": "a guess, made by putting other elements into another crystal's structure, and relaxing or resizing it with learned potentials", "space_group": "P2_1", "cell": {"a": 9.55, "b": 6.699, "c": 11.632, "beta": 90.17}, "sites": [["Tl", "2a", 0.098, 0, 0.1393], ["Tl", "2a", 0.1567, 0.492, 0.363], ["Tl", "2a", 0.334, 0.4993, 0.9042], ["Gd", "2a", 0.3836, 0.0055, 0.641], ["P", "2a", 0.1347, 0.9876, 0.8256], ["P", "2a", 0.4131, 0.97, 0.3438], ["S", "2a", 0.0594, 0.4828, 0.1033], ["S", "2a", 0.154, 0.2349, 0.723], ["S", "2a", 0.1603, 0.7528, 0.7143], ["S", "2a", 0.2319, 0.9791, 0.4343], ["S", "2a", 0.2979, 0.9833, 0.9355], ["S", "2a", 0.4131, 0.7308, 0.2361], ["S", "2a", 0.4252, 0.42, 0.5431], ["S", "2a", 0.4325, 0.2228, 0.2476]]}}, "notes_on_the_results": {"notes": ["DFT reaches this structure both by itself and after a learned potential has taken the relaxation's first steps. No distortion of lower symmetry was looked for, except any that an order of spins or orbitals brings, so the crystal may be unstable against one.", "The lowest orders that were compared lie within 1 meV per magnetic atom of each other, so in this method the crystal would order only below about 10 K, if at all, unless other pairs of spins couple more strongly.", "Through its 9 S, Tl1 shares faces with 4 Tl and 1 P, edges with 4 Tl and 3 P, and corners with 3 Tl and 5 Gd. Through its 8 S, Tl2 shares faces with 2 Tl, 1 Gd and 1 P, edges with 2 Gd and 2 P, and corners with 8 Tl, 1 Gd and 1 P. Through its 8 S, Tl3 shares faces with 2 Tl, edges with 4 Tl, 2 Gd and 3 P, and corners with 7 Tl and 2 P. Through its 7 S, Gd shares a face with 1 Tl, edges with 4 Tl and 3 P, and corners with 6 Tl, 2 Gd and 1 P. Through its 4 S, P1 shares a face with 1 Tl, edges with 5 Tl and 1 Gd, and corners with 2 Tl. Through its 4 S, P2 shares a face with 1 Tl, edges with 3 Tl and 2 Gd, and corners with 1 Tl and 1 Gd.", "The formation energy is relative to hcp Tl, ferromagnetic hcp Gd, black P (measured enthalpies usually start from red P or else from white P, which lies higher) and orthorhombic S₈.", "The magnetic order is undecided, since the lowest states are too close to rank with confidence.", "The band gap is indirect, from Γ to the zone-boundary point k = (0.5, 0, −0.5). Both edges of the gap belong to the majority spin. The least direct gap within one spin lies at the zone-boundary point k = (0.5, 0, −0.5). Here k is in the reciprocal axes of the conventional cell."], "on_the_method": {"known_error": "On compounds with a large volume per atom in our tests, it missed measured formation enthalpies by 0.06 eV per atom and volumes by 1.7% on average. Its competing phases and elements may have used any of our builds. Put on one zero, their energies agreed within 0.13 meV per atom in nine of ten, but about one magnetic run in fifty ended in another state."}}, "run_times": {"relaxation_and_ground_state": ["The learned potential PET-OMat, first guess at the structure, which DFT may not use (28 atoms): 23 s on 4 vCPUs (Intel Xeon).", "Our DFT code, r²SCAN+rVV10 single point, 13 runs (spin-polarised): from 11 s (28 atoms, 16 k-points, light settings) to 38 s (56 atoms, 8 k-points, light settings) on 16 vCPUs, summing to 5.3 min.", "Our DFT code, r²SCAN+rVV10 relaxation, 5 runs (28 atoms, spin-polarised): from 45 s (12 k-points, 9 steps) to 1.7 min (60 k-points, 2 steps) on 16 vCPUs, summing to 5.7 min.", "Our DFT code, r²SCAN+rVV10 single point with band energies, 4 runs (28 atoms, spin-polarised): from 33 s (12 k-points, bands at 12 k-points) to 97 s (60 k-points, bands at 47 k-points) on 16 vCPUs (Intel Xeon), summing to 4.3 min.", "Our DFT code, r²SCAN+rVV10+SOC single point with band energies (28 atoms, 12 k-points, bands at 12 k-points): 69 s on 16 vCPUs (Intel Xeon).", "Together these used 4.4 vCPU-hours."]}}